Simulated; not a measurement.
{"formula": "KScP2O7", "space_group": "P2_1/c", "property": "Bader charges", "method": {"name": "r²SCAN, with Bader's analysis of the density", "program": "our DFT code", "known_error": "In our tests on over 100 crystals, our DFT code's and VASP's mean charges of an element differed by 0.01 e in the median, and by about 0.3 e at most, in perchlorates, where our DFT code's match a calculation with all the electrons."}, "notes": ["Sites are numbered by element in the order of the structure's list, and are given only where an element's atoms differ by 0.05 e or more.", "A Bader charge is not an oxidation state: in a salt it's usually smaller, and in an alloy it also counts how the atoms share the space.", "Our own script averages the atoms' charges, and gives any maximum of the density on a bond between two like atoms of a non-metal or metalloid to those atoms.", "The remaining notes are on the crystal's structure and ground state.", "The gap in r²SCAN is typically 20 to 30% too narrow, by our tests."], "values": {"mean_charges_e": {"K": 0.9, "Sc": 2.22, "P": 3.89, "O": -1.56}, "charges_of_unlike_sites_e": {"O1": -1.55, "O2": -1.55, "O3": -1.54, "O4": -1.55, "O5": -1.61, "O6": -1.55, "O7": -1.54}, "mean_basin_volumes_Å3": {"K": 20.9, "Sc": 8.3, "P": 2.8, "O": 16.7}}, "structure": {"cell": {"a": 7.455, "b": 10.42, "c": 8.399, "beta": 106.5}, "sites": [["K", "4e", 0.1753, 0.177, 0.0584], ["Sc", "4e", 0.2344, 0.5986, 0.2585], ["P", "4e", 0.1332, 0.5982, 0.8251], ["P", "4e", 0.443, 0.6395, 0.6919], ["O", "4e", 0.0073, 0.0041, 0.2208], ["O", "4e", 0.0777, 0.7307, 0.7506], ["O", "4e", 0.1428, 0.5924, 0.0058], ["O", "4e", 0.325, 0.6112, 0.5166], ["O", "4e", 0.3406, 0.5668, 0.8125], ["O", "4e", 0.3632, 0.0809, 0.7678], ["O", "4e", 0.4547, 0.7193, 0.2401]], "relaxed_in": "r²SCAN", "starting_structure": "a measured one from the Crystallography Open Database"}, "ground_state": {"method": "r²SCAN", "program": "our DFT code", "energy_above_hull_meV_per_atom": 0, "magnetic_order": "none"}, "notes_on_the_results": {"notes": ["The basins leave out 3% of the cell, where the density is under 0.001 electrons per bohr³."]}, "run_times": {"this_property": ["Our DFT code, r²SCAN single point with Bader charges (44 atoms, 60 k-points): 31 s on 16 vCPUs (AMD EPYC)."]}}